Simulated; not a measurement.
{"formula": "RhP2", "space_group": "P2_1/c", "property": "surface energy and band edges", "of": {"face": "(0 1 0)", "termination": "P, with Rh at 0.70 Å beneath it as cut"}, "method": {"name": "r²SCAN on a slab, with HSE06 for the band edges that are marked so", "program": "dft", "known_error": "In our tests on ten faces, ionisation energies were on average 0.4 eV off in HSE06 and 0.8 in r²SCAN, and up to 1.1 and 1.7 too low (MgO), and seven faces' affinities 0.3 and 0.4 eV off on average, and up to 0.9 and 1.2; the surface energy is untested."}, "notes": ["The band edges given are the crystal's own.", "The surface stress is rough: in our test on one face of a metal, it went from 0.8 to 1.9 N/m with the mesh and the thickness.", "The cut breaks 12.8 Rh–P (2.33 to 2.40 Å) bonds per nm², for the two new faces together.", "The slab is bare and stoichiometric. A learned potential (PET-OMat) chose its cut and starting positions, from which r²SCAN relaxed it, with its middle held. A reconstruction may have been missed."], "caution": "Some of these results are doubtful; see the notes after them.", "structure": {"cell": {"a": 5.766, "b": 5.81, "c": 5.858, "beta": 112.47}, "sites": [["Rh", "4e", 0.2278, 0.0016, 0.2105], ["P", "4e", 0.1656, 0.1226, 0.813], ["P", "4e", 0.3398, 0.6198, 0.1335]], "relaxed_in": "r²SCAN", "starting_structure": "a calculated one from the Materials Project", "slab": {"atoms": 36, "thickness_A": 17.4, "surface_cell": {"a": 5.77, "b": 5.86, "gamma": 67.5}}}, "values": {"surface_energy_J_per_m2": 1.6, "ionisation_energy_eV": 5.59, "electron_affinity_eV": 5.14, "ionisation_energy_hse06_eV": 5.8, "electron_affinity_hse06_eV": 4.98, "work_function_eV": 5.16, "gap_at_face_eV": 0.0, "tensile_surface_stress_averaged_over_directions_N_per_m": 0.4, "outer_atoms_move_out_from_slab_middle_A": {"P": -0.01}}, "ground_state": {"method": "r²SCAN", "program": "dft", "energy_above_hull_meV_per_atom": 0, "magnetic_order": "none"}, "notes_on_the_results": {"notes": ["The face has states of its own at the Fermi level. Moments or a larger reconstruction could open a gap and lower the energy.", "The band edges in HSE06 rest on its gap for the crystal, of 0.82 eV. In our tests on eight semiconductors of Ru or Ir, HSE06's gaps were 0.3 eV wider than measured on average, and r²SCAN's were the nearer in six.", "HSE06 was run on a mesh that is coarse for a slab with no gap, so its band edges are less sure.", "The remaining notes are on the crystal's structure and ground state.", "In r²SCAN, a gap as narrow as this crystal's is often half the real one, or less."]}, "run_times": {"this_property": ["The learned potential PET-OMat, first guess at the structure, which DFT may not use (12 atoms): 9 s on 4 vCPUs (AMD EPYC).", "The learned potential PET-OMat, screening and relaxations of candidate slabs, 3 runs (at most 128 atoms): from 29 s (1 face) to 3.5 min (14 faces) on 16 vCPUs, summing to 4.8 min.", "r²SCAN relaxation in a fixed cell, 6 runs (cell with vacuum): from 11 s (24 atoms, 16 k-points, 7 steps) to 77 s (36 atoms, 49 k-points, 4 steps) on 16 vCPUs (AMD EPYC), summing to 3.3 min.", "r²SCAN single point, 6 runs: from 11 s (24 atoms, 9 k-points, cell with vacuum) to 36 s (24 atoms, 25 k-points, cell with vacuum) on 4 vCPUs, summing to 2.2 min.", "r²SCAN single point, 4 runs: from 16 s (36 atoms, 25 k-points, cell with vacuum) to 2.2 min (36 atoms, 100 k-points, cell with vacuum) on 16 vCPUs (AMD EPYC), summing to 4.1 min.", "r²SCAN single point with band energies (36 atoms, 25 k-points, bands at 28 k-points, cell with vacuum): 22 s on 16 vCPUs (AMD EPYC).", "r²SCAN single point with band energies, 2 runs (12 atoms, bands at 1 k-point): 10 s (90 k-points) and 12 s (5×5×5 k-mesh) on 4 vCPUs (AMD EPYC).", "HSE06 single point with band energies (12 atoms, 90 k-points, bands at 7 k-points): 27 s on 16 vCPUs (AMD EPYC).", "HSE06 single point, 2 runs (24 atoms, cell with vacuum): 3.1 min (9 k-points) and 5.4 min (16 k-points) on 16 vCPUs (AMD EPYC).", "Together these used 5.9 vCPU-hours.", "These runs were for 3 cuts of its faces together."]}}